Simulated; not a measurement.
{"formula": "Ca2Rh5GaGe2", "space_group": "P4/mbm", "property": "orbital make-up of the electronic states", "method": {"name": "r²SCAN, with Löwdin's projections of the states", "program": "our DFT code", "known_error": "In our tests on 61 crystals, our DFT code and VASP agreed within 0.05 eV on a centre and 1 point on a share nine times in ten, but another choice of orbitals often changes a share by 10 to 60% of itself, and typically moves a centre by 0.1 eV, or by 0.3 for an early metal's d and 0.7 for a metal's p."}, "notes": ["Our DFT code projects the states on free atoms' orbitals, made orthogonal by Löwdin's method, and our own script averages over energy, so counts and shares are approximate.", "A shell's centre is the mean energy of the middle 80% of its filled states, over all its element's atoms, and its marks are the means around their 10% and 90% points. Its count includes its share of the bonds, so a formally empty shell has one too.", "Energies are from the Fermi level, and states are counted down to −12 eV, or −17 for Ga 4s, Ga 4p, Ge 4s and Ge 4p. A shell may have gaps between its marks, so its centre is a mean and needn't be a level. Weight in a distant band can pull a mark far out, and the centre too.", "Densities of states are of both spins, and are converged to about 5%, except beside narrow peaks and in dips. Those at the Fermi level are averaged over about 0.1 eV, so beside a steep edge they take in its tail.", "The rest of the states lies in shells that aren't named, such as most elements' outer s, or in no orbital, as between the atoms. Most metals' empty p shells aren't projected on, so their neighbours' counts and shares take in part of that weight.", "The empty d shell of Ca is projected on for the shares, and not for the counts.", "The d shell of Ca is wide enough to take in part of the neighbours' states, so its weight at the Fermi level can be too high."], "structure": {"cell": {"a": 9.935, "c": 3.316}, "sites": [["Ca", "4g", 0.1717, 0.6717, 0], ["Rh", "2c", 0, 0.5, 0.5], ["Rh", "8j", 0.0664, 0.2015, 0.5], ["Ga", "2a", 0, 0, 0], ["Ge", "4g", 0.3715, 0.8715, 0]], "relaxed_in": "r²SCAN", "starting_structure": "a calculated one from the Alexandria database"}, "values": {"filled_shells": {"Rh 4d": {"electrons_per_atom": 8.5, "centre_eV": -2.46, "lower_mark_eV": -4.5, "upper_mark_eV": -1.0}, "Ga 4s": {"electrons_per_atom": 1.2, "centre_eV": -6.97, "lower_mark_eV": -7.9, "upper_mark_eV": -4.1}, "Ga 4p": {"electrons_per_atom": 2.2, "centre_eV": -3.09, "lower_mark_eV": -5.7, "upper_mark_eV": -0.8}, "Ge 4s": {"electrons_per_atom": 1.4, "centre_eV": -9.84, "lower_mark_eV": -10.8, "upper_mark_eV": -6.1}, "Ge 4p": {"electrons_per_atom": 2.8, "centre_eV": -4.08, "lower_mark_eV": -5.7, "upper_mark_eV": -1.2}}, "states_at_the_fermi_level_per_eV_per_atom": 0.34, "mean_states_per_eV_per_atom_in_ranges_from_the_fermi_level": {"−1.5 to 0 eV": 0.72, "−0.3 to 0 eV": 0.37, "0 to 0.3 eV": 0.3, "0 to 1.5 eV": 0.39}, "shares_at_the_fermi_level_percent": {"Rh 4d": 61, "Ge 4p": 11, "Ga 4p": 9, "Ca 3d": 8, "Ge 4s": 1, "Ga 4s": 1, "the rest": 10}, "states_at_the_fermi_level_per_eV_per_atom_of_its_element": {"Ca 3d": 0.13, "Rh 4d": 0.41, "Ga 4s": 0.018, "Ga 4p": 0.31, "Ge 4s": 0.023, "Ge 4p": 0.18}}, "ground_state": {"method": "r²SCAN", "program": "our DFT code", "energy_above_hull_meV_per_atom": 49, "magnetic_order": "none"}, "notes_on_the_results": {"notes": ["Within 1.5 eV of the Fermi level the density of states, per eV and atom and averaged over about 0.1 eV, is highest (1.37) at the lower end of that range. Within 1.5 eV of the Fermi level it is lowest (0.22) at +0.35 eV."]}, "run_times": {"this_property": ["Our DFT code, r²SCAN single point with density of states, 2 runs (20 atoms, 176 k-points, 980-point k-mesh for the density of states): 69 to 77 s each on 16 vCPUs (Intel Xeon).", "Of these, the runs added for the analysis of the shells (methods run: r²SCAN) used 18 vCPU-minutes.", "Of these, the runs added for the analysis of the Fermi level (methods run: r²SCAN) used 21 vCPU-minutes.", "A calculation may also rest on runs that weren't added for it."]}}